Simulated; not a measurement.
{"film": "amorphous In–Ga–Zn oxide (In:Ga:Zn = 1:3:2)", "defect": "an oxygen vacancy", "series": "Oxygen vacancies in amorphous In–Ga–Zn oxide (In:Ga:Zn = 1:3:2), from site to site", "method": "Plane-wave PAW DFT in our DFT code, at the one k-point (¼, ¼, ¼) and at the film's own fixed lattice. r²SCAN found the structures, with the middle of a smooth cutoff at 330 eV in the searches and then at 540 eV. HSE06, DD-PBE0 and HISS are single points at those structures, at 510 eV. DD-PBE0 has 1/ε∞ = 0.294 of exact exchange, by the film's calculated ε∞, and HISS is a double range-separated hybrid. An even number of electrons was relaxed without spin, and then tested for a lower magnetic state in r²SCAN, but in the hybrids only at saddles with a narrow gap. \"HSE06, relaxed\" is no single point, but has each structure converged again in HSE06. At each charge DFT relaxed starting structures about the site, and for a full shell that stayed there a learned potential proposed more. The lowest form at the site was taken, which needn't be the lowest in the cell. Where hops were searched, it then settled, step by step, into any lower minimum that it reaches with its electrons kept, either over less than 0.2 eV or, if that minimum is no hop away, by a way no higher than its lowest hop. Values are for the settled form unless they say otherwise. A vacancy lies at that O site of the perfect film which is left over when all O are matched to those by the least movement, so it can move while trapped electrons stay on some of the same metals. An ionised one often settles at another site, and its main level then includes that move. Annealing, which wasn't done, would let an ionised one find lower sites and the glass close up further about it, and so raise its levels. A formation energy has the Fermi level at the conduction edge, counts O from ½O₂ and H from ½H₂ at rest, and has Kumagai and Oba's correction for a charge's images. A level (q/q′) is the Fermi level at which those charges tie. Levels are counted from the same method's conduction edge in the perfect cell, with its atoms at rest, so a negative one is in the gap and a positive one in the band. That edge is at Γ, from a 2×2×2 mesh. Electrons that spread over more than a quarter of the atoms are the band's, and give no value. Atoms' shares and charges, lengths and harmonic wavenumbers are r²SCAN's. A free energy adds the ideal gas and three modes for each atom that comes or goes, and no other change in the film's vibrations or edges. To see whether the glass itself had relaxed, each full shell's form was undone, with any missing O put back in the best of up to 25 holes. A form one hop away wasn't, and may include such a gain. It's the end of one of the lowest few hops, and others may end lower. In, Ga and Zn count as bonded to O within 2.65, 2.35 and 2.5 Å, and to H within 2.45, 2.2 and 2.25. A bond to O is broken or made if it passes that by 0.15 Å on both sides. Coordinates are in Å from the O, the vacant site, the H or the middle of two H.", "film's_making": "The film is modelled by 8 cubic, periodic and stoichiometric cells of 168 atoms, with no surface and no hydrogen of their own. A learned potential cooled each from a melt, at 10 K/ps from 1,900 to 700 K, at no pressure. r²SCAN relaxed the cells to zero pressure, though a cube keeps a shear stress of about 1 GPa, and aged them: it put a vacancy (neutral, and +2) or a proton at each O, or a hydride beside each metal atom, relaxed, undid that and relaxed again, and kept any form that was over 0.04 eV lower with no O–O or metal–metal bond. A wider search can still find lower ones. A sputtered or ALD film isn't made so, and its structure may differ.", "known_errors": "At 34 sites r²SCAN's search was repeated with twice the effort and another seed. Of their 60 forms, 49 kept their energy within 0.05 eV. Seven came out lower, by up to 0.4 eV (about 30% of r²SCAN's gap), and four higher, by up to 0.75. Forms in five compositions were relaxed again in cells eight times as large, in r²SCAN at the lower cutoff and with no new search. Some bare vacancies then gave their electrons to the band, and fell by 0.4 to 1.5 eV (30% of r²SCAN's gap or more), so the small cell can hold forms that a film wouldn't. They were all three neutral ones whose filled level lay within 0.3 eV of the conduction edge, three of 13 from there to 0.7, and seven of nine at +1 within 0.6, but none of 13 deeper forms. With electrons kept at the defect, 39 levels moved by 0.05 eV (root mean square; 4% of that gap), and 81 formation energies by 0.06, but 20 others, in which more than five atoms move over 0.5 Å, by 0.18 (15%). At the same structures, 16 r²SCAN levels differed in VASP by 0.04 eV, and 40 formation energies by 0.07 (root mean squares; 3 and 5% of the gap). From each method's conduction edge, 29 levels lay on average 0.57 eV higher in r²SCAN than in the RPA with G₀W₀'s edge, and 0.40 higher in HSE06 (19 and 14% of G₀W₀'s gap). DD-PBE0's and HISS's differed from the RPA's by 2 and 5% of it (root mean squares), though their gaps are 17% wider. Where the ionised vacancy barely stays at its site, how far it settles depends on the search. ", "lab_check": "We found no measured thermodynamic level or formation energy of this defect in an amorphous film, so those and their trends with composition are unchecked. In crystalline ZnO, each method makes the vacancy deep, with no stable +1 charge, as is observed. Its filled level's depth there was 32% (1.0 eV) less than its absorption peak's energy in HSE06, which misses our bar of 0.8 eV, and 9 to 11% less in DD-PBE0 and HISS. With no bar set, 53 neutral vacancies' filled levels in amorphous InGaZnO₄ were compared with the mean optical depths of states in two sorts of transistor, which were put down to vacancies only by comparison with DFT. On average HSE06's were 17 and 31% too shallow, DD-PBE0's 36 and 13% too deep, and HISS's within 15%. HSE06's gap of amorphous InGaZnO₄ is 21% under measured ones, and DD-PBE0's and HISS's are 8 to 9% over.", "cell": {"atoms": "In12 Ga36 Zn24 O96", "side_Å": 12.78, "film's_density_g/cm³": 5.48}, "site": "cell 3, site 156 (Ga3), an O that was chosen at random, apart from its cell's others", "that_O_in_the_perfect_film": {"its_metals_(and_how_many_O_each_has)": "Ga at 1.86 Å (4 O), Ga at 1.88 Å (4 O), Ga at 1.90 Å (4 O)", "Bader_charge_e": -1.31, "electron's_potential_energy_over_the_mean_at_O_eV": -0.41, "atoms_within_3.5_Å_xyz": "O 0.00 0.00 0.00; Ga -1.54 -0.33 0.99; Ga -0.25 -0.52 -1.79; Ga 1.13 1.53 0.02; O 2.13 0.90 1.46; O -0.27 2.76 0.23; O 1.14 0.45 -2.54; O -2.61 -1.27 -0.23; O -0.16 -2.30 -1.90; O -1.76 0.27 -2.42; O -2.30 1.23 1.57; O 2.26 -2.23 0.69; O -2.06 -1.57 2.26; Ga 3.06 -0.72 1.45"}, "cell's_gap_eV": {"r²SCAN": 1.78, "HSE06": 2.94, "DD-PBE0": 4.08, "HISS": 3.87, "HSE06, relaxed": 3.0}, "calculated_static_permittivity_in_the_correction": 11.3, "charges": [{"charge": "+2", "starting_structures": "28, of which 1 went to another place or bonding", "has_settled_at_another_O_site": {"its_metals_(and_how_many_O_each_has)": "Ga at 1.83 Å (4 O), Ga at 1.88 Å (4 O), Ga at 2.11 Å (5 O)", "Bader_charge_e": -1.34, "electron's_potential_energy_over_the_mean_at_O_eV": 0.21}, "from_the_chosen_site_Å": 2.91, "film's_change": {"furthest_move": "O by 2.90 Å", "move_over_0.5_Å": "6 O, 2 Ga and 1 Zn", "bonds_broken": "3 Ga–O and 1 Zn–O", "bonds_made": "7 Ga–O and 2 Zn–O"}, "atoms_within_3.5_Å_xyz": "Ga -1.02 -1.28 1.65; O 0.40 -0.38 2.28; O -0.17 -2.50 0.49; Ga 1.65 0.90 1.83; O 0.86 1.58 -2.14; Ga -0.91 1.82 -1.96; Ga 2.31 0.72 -1.50; O -2.55 -0.35 1.31; O 2.64 1.20 0.27; Zn 1.58 -2.40 -0.57; O -1.82 2.31 -0.48; O 2.29 -1.05 -1.63; O 0.56 2.40 1.98; Zn -1.25 2.65 1.29; O -1.72 0.50 -2.94", "formation_energy_eV": {"r²SCAN": 3.89, "HSE06": 4.18, "DD-PBE0": 5.19, "HISS": 5.26, "HSE06, relaxed": 4.25}, "of_which_the_images'_correction_in_r²SCAN_eV": 0.43, "formation_energy_at_the_chosen_site,_before_it_settles_eV": {"r²SCAN": 4.5, "HSE06": 4.87, "DD-PBE0": 5.96, "HISS": 6.24, "HSE06, relaxed": 4.82}}, {"charge": "+1", "starting_structures": "5, of which 1 gave electrons to the conduction band", "trapped_electrons": {"of_the_highest_filled_level": "Ga with 3 O has 41% (and gains 0.52 e)"}, "film's_change": {"furthest_move": "O by 0.81 Å", "move_over_0.5_Å": "2 O", "bonds_broken": "1 Ga–O", "bonds_made": "2 Ga–O"}, "trapped_electrons'_Kohn–Sham_level_eV": {"r²SCAN": -0.64, "HSE06": -1.14, "DD-PBE0": -2.13, "HISS": -1.7, "HSE06, relaxed": -1.2}, "formation_energy_eV": {"r²SCAN": 4.97, "HSE06": 5.14, "DD-PBE0": 5.72, "HISS": 6.01, "HSE06, relaxed": 5.18}, "of_which_the_images'_correction_in_r²SCAN_eV": 0.13}, {"charge": "0", "starting_structures": "28, of which 5 gave electrons to the conduction band", "trapped_electrons": {"of_the_highest_filled_level": "Ga with 3 O has 22% (and gains 0.70 e), Ga with 3 O has 15% (and gains 0.53 e)", "closest_of_those_metals": "Ga–Ga at 2.47 Å, against 3.08 in the perfect film"}, "film's_change": {"furthest_move": "O by 0.60 Å", "move_over_0.5_Å": "1 O and 1 Zn", "bonds_broken": "1 Ga–O", "bonds_made": "1 Ga–O and 1 Zn–O"}, "atoms_within_3.5_Å_xyz": "Ga -0.35 -0.46 -1.32; Ga -1.40 -0.39 0.90; Ga 1.38 1.63 -0.24; O 1.14 0.64 -1.97; O 2.02 0.85 1.34; O -0.19 2.68 0.07; O -0.14 -2.20 -1.75; O -1.72 0.23 -2.36; O -2.33 1.13 1.44; O -2.72 -1.33 -0.22; O 2.27 -2.23 0.68; O -2.03 -1.56 2.24; Ga -1.54 2.79 1.34; Ga 3.06 -0.73 1.45", "trapped_electrons'_Kohn–Sham_level_eV": {"r²SCAN": -1.15, "HSE06": -1.86, "DD-PBE0": -2.88, "HISS": -2.5, "HSE06, relaxed": -1.84}, "formation_energy_eV": {"r²SCAN": 4.22, "HSE06": 4.14, "DD-PBE0": 4.27, "HISS": 4.69, "HSE06, relaxed": 4.13}}], "level_(+2/0)_from_the_conduction_edge_eV": {"r²SCAN": 0.17, "HSE06": -0.02, "DD-PBE0": -0.46, "HISS": -0.29, "HSE06, relaxed": -0.06}, "stable_charge_at_the_conduction_edge,_before_any_hop": {"r²SCAN": "+2", "HSE06": "0", "DD-PBE0": "0", "HISS": "0", "HSE06, relaxed": "0"}, "those_methods_agree_on_it": false, "levels_with_every_charge_at_the_chosen_site_eV": {"(+2/0)": {"r²SCAN": -0.14, "HSE06": -0.37, "DD-PBE0": -0.84, "HISS": -0.78, "HSE06, relaxed": -0.34}, "(+2/+1)": {"r²SCAN": 0.47, "HSE06": 0.27, "DD-PBE0": -0.23, "HISS": -0.23, "HSE06, relaxed": 0.36}, "(+1/0)": {"r²SCAN": -0.75, "HSE06": -1.0, "DD-PBE0": -1.45, "HISS": -1.32, "HSE06, relaxed": -1.04}}, "correlation_energy_U_there,_the_second_electron's_level_less_the_first's_eV": {"r²SCAN": -1.22, "HSE06": -1.28, "DD-PBE0": -1.22, "HISS": -1.09, "HSE06, relaxed": -1.4}, "note_on_the_runs": "A run of rough relaxations has up to four, with the time of all and the steps of the longest.", "run_times": ["rough r²SCAN relaxations of a search, in our DFT code, 40 runs (167 to 168 atoms): 55 to 644 s each on 8 vCPUs (AMD EPYC).", "relaxations with a learned potential, and not DFT, 2 runs (167 atoms): 4 to 5 s each on one shared H100.", "r²SCAN relaxation and single point, in our DFT code, 6 runs (167 to 168 atoms): 192 to 530 s each on 8 vCPUs (AMD EPYC, Intel Xeon).", "single points in HSE06, DD-PBE0, HISS, with the search for lower states, in our DFT code, 4 runs (167 to 168 atoms): 39 to 53 s each on one H200.", "HSE06 relaxation and single point, in our DFT code, 4 runs (167 to 168 atoms): 19 to 30 s each on one H200.", "rough r²SCAN relaxations of a search, in our DFT code, 3 runs (167 atoms): 201 to 496 s each on 4 vCPUs (AMD EPYC, Intel Xeon).", "single points in HSE06, DD-PBE0, HISS, with the search for lower states, in our DFT code (167 atoms): 151 s on one H100.", "HSE06 relaxation and single point, in our DFT code (167 atoms): 58 s on one H100.", "the molecule O₂ in each method, in our DFT code (2 atoms): 68 s on one H200.", "r²SCAN force constants by finite differences, in our DFT code (168 atoms): 241 s on 8 vCPUs (AMD EPYC).", "single points in r²SCAN, HSE06, DD-PBE0, HISS, with the search for lower states, in our DFT code (168 atoms): 130 s on one H200.", "single points in HSE06, with the search for lower states, in our DFT code (168 atoms): 36 s on one H200."]}